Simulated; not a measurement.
{"formula": "TiV3O8", "space_group": "Cc", "property": "Bader charges", "method": {"name": "r²SCAN+U (U = 1.4 eV on Ti and 1 eV on V), with Bader's analysis of the density", "program": "our DFT code", "known_error": "In our tests on over 100 crystals, our DFT code's and VASP's mean charges of an element differed by 0.01 e in the median, and by about 0.3 e at most, in perchlorates, where our DFT code's match a calculation with all the electrons."}, "notes": ["Sites are numbered by element in the order of the structure's list, and are given only where an element's atoms differ by 0.05 e or more.", "A Bader charge is not an oxidation state: in a salt it's usually smaller, and in an alloy it also counts how the atoms share the space.", "Our own script averages the atoms' charges, and gives any maximum of the density on a bond between two like atoms of a non-metal or metalloid to those atoms.", "The remaining notes are on the crystal's structure and ground state.", "r²SCAN+U can choose the wrong magnetic order, or give one to a crystal that really has none.", "A U can give moments to a compound with one d electron that really has none, as it does the metal SrVO₃, and VO₂, whose ions really pair."], "caution": "The crystal's structure or ground state is in some doubt; see the notes after the results.", "structure": {"cell": {"a": 14.854, "b": 3.713, "c": 12.198, "beta": 124.21}, "sites": [["Ti", "4a", 0, 0.2423, 0], ["V", "4a", 0.0187, 0.3023, 0.3102], ["V", "4a", 0.2085, 0.2002, 0.2955], ["V", "4a", 0.2268, 0.2585, 0.6087], ["O", "4a", 0.0098, 0.2451, 0.8318], ["O", "4a", 0.0329, 0.2577, 0.486], ["O", "4a", 0.0462, 0.2439, 0.1798], ["O", "4a", 0.1757, 0.2505, 0.4225], ["O", "4a", 0.1894, 0.2417, 0.1141], ["O", "4a", 0.2104, 0.2595, 0.7624], ["O", "4a", 0.3602, 0.2538, 0.6851], ["O", "4a", 0.36, 0.2524, 0.4169]], "relaxed_in": "r²SCAN+U (U = 1.4 eV on Ti and 1 eV on V)", "starting_structure": "a calculated one from the Alexandria database"}, "values": {"mean_charges_e": {"Ti": 2.35, "V": 2.21, "O": -1.12}, "charges_of_unlike_sites_e": {"O1": -1.08, "O2": -1.26, "O3": -1.16, "O4": -1.13, "O5": -1.23, "O6": -1.1, "O7": -0.96, "O8": -1.06}, "mean_basin_volumes_Å3": {"Ti": 7.2, "V": 7.1, "O": 13.6}}, "ground_state": {"method": "r²SCAN+U", "program": "our DFT code", "energy_above_hull_meV_per_atom": 22, "magnetic_order": "ferromagnetic", "kind_of_order_is_decided_in_this_method": false}, "notes_on_the_results": {"notes": ["The remaining notes are on the crystal's structure and ground state.", "The magnetic order is undecided, since the lowest states are too close to rank with confidence.", "The gap depends on the order: in r²SCAN+U and on the same k-points, another state, with opposed spins and no net moment, has a gap that is 0.25 eV wider."]}, "run_times": {"this_property": ["Our DFT code, r²SCAN+U single point with Bader charges (24 atoms, 192 k-points, spin-polarised): 1.7 min on 16 vCPUs (AMD EPYC)."]}}